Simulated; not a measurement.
{"formula": "VCo2Cu", "space_group": "Fm-3m", "property": "magnetic ordering temperature, exchange couplings and magnons", "method": {"name": "r²SCAN linear response, with a classical Monte Carlo", "program": "The DFT code and UppASD 6.0.2"}, "notes": ["The spins are turned slightly, with all the electrons free to relax, and the energy is mapped on E = −Σ J e·e over pairs of unit vectors, so a positive J favours parallel spins.", "The Curie–Weiss temperature is much rougher than an ordering temperature, and can have the wrong sign where couplings compete.", "A coupling's neighbours are the number of such pairs that an atom of its first site has, on average.", "The remaining notes are on the crystal's structure and ground state.", "r²SCAN puts the magnetic metals Cr, Fe and Co too low in energy beside many of their compounds, so one that has been made can seem unstable, most of all where that element is among its competing phases.", "r²SCAN can give a metal moments that are too large, or that the real one lacks, and can choose the wrong order."], "caution": "Some of these results are doubtful; see the notes after them.", "structure": {"cell": {"a": 5.671}, "sites": [["V", "4a", 0, 0, 0], ["Co", "8c", 0.25, 0.25, 0.25], ["Cu", "4b", 0.5, 0.5, 0.5]], "relaxed_in": "r²SCAN", "starting_structure": "a calculated one from the Alexandria database"}, "values": {"neel_temperature_K": 486, "mean_field_temperature_K": 630, "curie_weiss_temperature_K": -361, "model_keeps_the_order": true, "magnon_bandwidth_meV": 583, "fastest_magnon_speed_km_per_s": 130, "mean_spins_with_what_they_induce_μB": {"Co": 1.0}, "chief_couplings": [{"pair": "Co–Co", "distance_Å": 2.84, "neighbours": 4, "spins": "parallel", "J_meV": 16.6}, {"pair": "Co–Co", "distance_Å": 2.84, "neighbours": 2, "spins": "opposed", "J_meV": -2.4}, {"pair": "Co–Co", "distance_Å": 4.01, "neighbours": 12, "spins": "67% opposed", "J_meV": -7.4}, {"pair": "Co–Co", "distance_Å": 4.91, "neighbours": 4, "spins": "opposed", "J_meV": -16.4}, {"pair": "Co–Co", "distance_Å": 4.91, "neighbours": 4, "spins": "opposed", "J_meV": -8.2}, {"pair": "Co–Co", "distance_Å": 5.67, "neighbours": 4, "spins": "parallel", "J_meV": 5.3}, {"pair": "Co–Co", "distance_Å": 5.67, "neighbours": 2, "spins": "parallel", "J_meV": -1.7}, {"pair": "Co–Co", "distance_Å": 6.34, "neighbours": 16, "spins": "half opposed", "J_meV": 0.7}, {"pair": "Co–Co", "distance_Å": 6.34, "neighbours": 8, "spins": "parallel", "J_meV": 0.0}, {"pair": "Co–Co", "distance_Å": 6.95, "neighbours": 16, "spins": "opposed", "J_meV": 0.6}, {"pair": "Co–Co", "distance_Å": 6.95, "neighbours": 8, "spins": "parallel", "J_meV": 0.0}]}, "ground_state": {"method": "r²SCAN", "program": "dft", "energy_above_hull_meV_per_atom": 60, "magnetic_order": "antiferromagnetic"}, "notes_on_the_results": {"notes": ["In this calculation it is a metal.", "All of one atom's couplings add up to: Co +208 meV. In such a sum each counts as positive where it favours this order. The model fades them out between 12 and 24 Å, and each sum is of the faded ones, though the chief couplings are given whole. Pairs that the crystal's symmetry relates have different couplings in this order, which no Heisenberg model on a rigid lattice would give. One cause may be that the order strains the cell, so that the pairs' lengths differ from those listed by up to 0.14 Å. The couplings are therefore averaged for all but the magnons, and then add up to: Co +163 meV. In the model, parallel spins lie 128 meV per spin above this order, with the structure held.", "In the model this order is stable against every small turn, so no spiral, canting or other order lies lower.", "Moments this small change their size as they turn, which the model leaves out, so the temperatures may be wrong by a factor of two or more. Couplings that oppose this order cancel 33% of those that favour it. The Monte Carlo's figure is sensitive to errors in that share.", "The magnons are from linear spin-wave theory without anisotropy. The higher magnons would be broadened by the electrons' spin flips. The model holds these small moments at a fixed size, so its magnons may be far off.", "The response is on a k-mesh of 1,000 points, with a smearing of 0.1 eV.", "A metal's distant couplings converge slowly. In our test on 142 metals of up to 16 atoms, by the force theorem, a k-mesh 1.5 times as fine, with the couplings faded out by 36 Å, changed the mean-field temperature by a median 1%. It changed those stiffnesses and magnon speeds that we would give as values by a median 3%, and one in ten by over 14%, and it reversed the order's stability against small turns in 9 of the metals.", "The remaining notes are on the crystal's structure and ground state.", "In its magnetic order, a distortion strains the crystal by up to 2.6%, which is averaged out in the structure that is given."]}, "run_times": {"this_property": ["r²SCAN single point (8 atoms, 150 k-points, spin-polarised, light settings): 10 s on 4 vCPUs (Intel Xeon).", "r²SCAN single point with exchange couplings (8 atoms, 1,000 k-points, spin-polarised): 11 min on 8 vCPUs (Intel Xeon).", "UppASD, classical Heisenberg Monte Carlo temperature scan with the model's ground state and spin waves (4 spins and 5,112 couplings per cell, supercells of some thousands of spins): 8.8 min on 4 vCPUs (AMD EPYC).", "Together these used 2.1 vCPU-hours."]}}